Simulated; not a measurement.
{"formula": "LaPdSb", "space_group": "P6_3mc", "property": "orbital make-up of the electronic states", "method": {"name": "r²SCAN+rVV10, with Löwdin's projections of the states", "program": "our DFT code", "known_error": "In our tests on 61 crystals, our DFT code and VASP agreed within 0.05 eV on a centre and 1 point on a share nine times in ten, but another choice of orbitals often changes a share by 10 to 60% of itself, and typically moves a centre by 0.1 eV, or by 0.3 for an early metal's d and 0.7 for a metal's p."}, "notes": ["Our DFT code projects the states on free atoms' orbitals, made orthogonal by Löwdin's method, and our own script averages over energy, so counts and shares are approximate.", "A shell's centre is the mean energy of the middle 80% of its filled states, over all its element's atoms, and its marks are the means around their 10% and 90% points. Its count includes its share of the bonds, so a formally empty shell has one too.", "Energies are from the Fermi level, and states are counted down to −12 eV, or −17 for La 5d, Sb 5s and Sb 5p. A shell may have gaps between its marks, so its centre is a mean and needn't be a level. Weight in a distant band can pull a mark far out, and the centre too.", "Densities of states are of both spins, and are converged to about 5%, except beside narrow peaks and in dips. Those at the Fermi level are averaged over about 0.1 eV, so beside a steep edge they take in its tail.", "The rest of the states lies in shells that aren't named, such as most elements' outer s, or in no orbital, as between the atoms. Most metals' empty p shells aren't projected on, so their neighbours' counts and shares take in part of that weight.", "The d shell of La is wide enough to take in part of the neighbours' states, so its weight in the filled states and at the Fermi level can be too high.", "The f shell of La is empty in the free atom, so its count is mixed in from other states, and its weight in the filled states and at the Fermi level depends much on the projection.", "These states are calculated without spin–orbit coupling, which would split Sb 5p."], "caution": "Some of these results are doubtful; see the notes after them.", "values": {"filled_shells": {"La 5d": {"electrons_per_atom": 2.0, "centre_eV": -3.06, "lower_mark_eV": null, "upper_mark_eV": -1.2}, "La 4f": {"electrons_per_atom": 0.2, "centre_eV": -2.23, "lower_mark_eV": -4.9, "upper_mark_eV": -0.8}, "Pd 4d": {"electrons_per_atom": 9.3, "centre_eV": -3.56, "lower_mark_eV": -4.8, "upper_mark_eV": -2.1}, "Sb 5s": {"electrons_per_atom": 1.5, "centre_eV": -10.15, "lower_mark_eV": -10.5, "upper_mark_eV": -7.2}, "Sb 5p": {"electrons_per_atom": 3.7, "centre_eV": -3.22, "lower_mark_eV": -5.1, "upper_mark_eV": -1.3}}, "states_at_the_fermi_level_per_eV_per_atom": 0.13, "mean_states_per_eV_per_atom_in_ranges_from_the_fermi_level": {"−1.5 to 0 eV": 0.38, "−0.3 to 0 eV": 0.032, "0 to 0.3 eV": 1.16, "0 to 1.5 eV": 0.89}, "shares_at_the_fermi_level_percent": {"La 5d": 70, "Pd 4d": 9, "Sb 5p": 6, "La 4f": 3, "Sb 5s": 1, "the rest": 10}, "states_at_the_fermi_level_per_eV_per_atom_of_its_element": {"La 5d": 0.27, "La 4f": 0.013, "Pd 4d": 0.036, "Sb 5s": 0.002, "Sb 5p": 0.024}}, "structure": {"cell": {"a": 4.611, "c": 8.185}, "sites": [["La", "2a", 0, 0, 0], ["Pd", "2b", "1/3", "2/3", 0.2287], ["Sb", "2b", "1/3", "2/3", 0.7588]], "relaxed_in": "r²SCAN+rVV10", "starting_structure": "a calculated one from the Alexandria database"}, "ground_state": {"method": "r²SCAN+rVV10", "program": "our DFT code", "energy_above_hull_meV_per_atom": 0, "magnetic_order": "none"}, "notes_on_the_results": {"notes": ["Part of La 5d lies far down, among the s bands, which pull its lower mark down to −7.6 eV, so that isn't given as a value.", "Averaged over about 0.1 eV, the curve that gives the ranges' means has 0.413 at its own Fermi level, so the figures at the Fermi level depend much on how the states are smeared and sampled.", "Within 1.5 eV of the Fermi level the density of states, per eV and atom and averaged over about 0.1 eV, is highest (3.48) at the upper end of that range. Within 1.5 eV of the Fermi level it is lowest (0.035) at −0.20 eV."]}, "run_times": {"this_property": ["Our DFT code, r²SCAN+rVV10 single point with density of states (6 atoms, 405 k-points, 2,312-point k-mesh for the density of states): 19 s on 16 vCPUs (AMD EPYC)."]}}